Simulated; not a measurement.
{"formula": "C24H26Cl2CoN4O16", "space_group": "P-1", "property": "band gap", "method": {"name": "HSE06, without phonons or spin–orbit coupling", "program": "dft", "known_error": "In our tests on 44 magnetic insulators of 3d metals, HSE06 missed the measured gap, mostly an edge of absorption, by 0.7 eV on average, and was usually too wide."}, "notes": ["The least direct gap is taken within one spin.", "Excitations within a partly filled d shell can absorb light far below this gap.", "Coordinates of k are in the reciprocal axes of the conventional cell.", "The remaining notes are on the crystal's structure and ground state.", "r²SCAN+rVV10 can choose the wrong magnetic order, or give one to a crystal that really has none."], "caution": "The crystal's structure or ground state is in some doubt; see the notes after the results.", "structure": {"cell": {"a": 8.527, "b": 8.547, "c": 10.936, "alpha": 84.38, "beta": 84.36, "gamma": 61.09}, "sites": [["N", "2i", 0.064, 0.3232, 0.9827], ["N", "2i", 0.0914, 0.9729, 0.2645], ["H", "2i", 0.0836, 0.5629, 0.6535], ["H", "2i", 0.1439, 0.6659, 0.897], ["H", "2i", 0.1744, 0.295, 0.4768], ["H", "2i", 0.1848, 0.0194, 0.7392], ["H", "2i", 0.2139, 0.0985, 0.1596], ["H", "2i", 0.2722, 0.2593, 0.7678], ["H", "2i", 0.3444, 0.6219, 0.6062], ["H", "2i", 0.3151, 0.6905, 0.0704], ["H", "2i", 0.3696, 0.3915, 0.8056], ["H", "2i", 0.3647, 0.7981, 0.9635], ["H", "2i", 0.4077, 0.1907, 0.8935], ["H", "2i", 0.4827, 0.7782, 0.478], ["H", "2i", 0.4659, 0.9905, 0.2995], ["Co", "1a", 0, 0, 0], ["C", "2i", 0.0876, 0.6473, 0.5739], ["C", "2i", 0.0852, 0.8664, 0.3667], ["C", "2i", 0.0828, 0.5885, 0.9417], ["C", "2i", 0.0642, 0.1638, 0.603], ["C", "2i", 0.0594, 0.2736, 0.5002], ["C", "2i", 0.1505, 0.4103, 0.9238], ["C", "2i", 0.2316, 0.6783, 0.5481], ["C", "2i", 0.2327, 0.7899, 0.4444], ["C", "2i", 0.2231, 0.0151, 0.2422], ["C", "2i", 0.3095, 0.3086, 0.8424], ["C", "2i", 0.3725, 0.8337, 0.4178], ["C", "2i", 0.3644, 0.9491, 0.3196], ["O", "2i", 0.0411, 0.9625, 0.8137], ["O", "2i", 0.1276, 0.154, 0.9645], ["O", "2i", 0.1717, 0.4728, 0.2165], ["O", "2i", 0.2116, 0.0856, 0.668], ["O", "2i", 0.265, 0.7986, 0.0158], ["O", "2i", 0.4263, 0.3045, 0.3342], ["O", "2i", 0.4328, 0.2335, 0.1291], ["O", "2i", 0.4354, 0.5001, 0.1687], ["Cl", "2i", 0.3649, 0.3781, 0.2137]], "relaxed_in": "r²SCAN+rVV10", "starting_structure": "a measured one from the Crystallography Open Database"}, "values": {"band_gap_eV": 2.81, "gap_type": "between opposite spins", "valence_top_at": "zone-boundary point k = (0, 0.5, 0.5)", "conduction_bottom_at": "zone-boundary point k = (0, 0.5, 0.5)", "least_direct_gap_eV": 2.85, "least_direct_gap_at": "zone-boundary point k = (0, 0, 0.5)"}, "ground_state": {"method": "r²SCAN+rVV10", "program": "dft", "energy_above_hull_meV_per_atom": 508, "band_gap_eV": 1.39, "magnetic_order": "ferromagnetic", "kind_of_order_is_decided_in_this_method": false}, "notes_on_the_results": {"notes": ["The valence top is in the majority spin, and the conduction bottom in the other.", "The remaining notes are on the crystal's structure and ground state.", "The crystal's relaxation moved far from the starting structure.", "Its volume ends 6% smaller than in the measured structure from which it began. The calculation leaves out thermal and zero-point expansion.", "The magnetic order is undecided, since the lowest states are too close to rank with confidence. The spins lie 8.5 Å or more apart and hardly couple, so they would be paramagnetic at all but the lowest temperatures."]}, "run_times": {"this_property": ["HSE06 single point with band energies (73 atoms, 12 k-points, bands at 6 k-points, spin-polarised): 1.9 min on 32 vCPUs (AMD EPYC)."]}}